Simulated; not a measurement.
{"formula": "NaSi3BO8", "space_group": "P-1", "property": "the elastic constants, and the bulk, shear and Young's moduli", "method": {"name": "small strains, starting from the crystal as relaxed in optB88-vdW", "program": "VASP 6.6.1", "run_in": "optB88-vdW", "as_run": ["VASP strained the relaxed crystal, in optB88-vdW."], "by_quantity": ["bulk modulus: optB88-vdW, Hill's mean"], "in_general": "The cell is strained slightly along each independent direction, its atoms are relaxed, and the elastic constants are read from the stresses, in the ground state's own method and magnetic order. The moduli are Hill's means for a dense polycrystal at 0 K. They say how a perfect crystal gives at first, and nothing of when it yields or breaks. Our DFT code, VASP or ABINIT gives the forces and stresses, and our own scripts fit the constants to them. Outside our DFT code they also relax the atoms, and they correct VASP's stress for its cutoff."}, "notes": ["VASP strained the relaxed crystal, in optB88-vdW."], "structure": {"cell": {"a": 6.848, "b": 7.21, "c": 7.474, "alpha": 115.65, "beta": 100.66, "gamma": 106.85}, "sites": [["Na", "2i", 0.1312, 0.2635, 0.247], ["Si", "2i", 0.2094, 0.8162, 0.1963], ["Si", "2i", 0.3198, 0.8007, 0.6], ["Si", "2i", 0.354, 0.5439, 0.817], ["B", "2i", 0.2219, 0.1717, 0.8523], ["O", "2i", 0.0036, 0.1415, 0.8725], ["O", "2i", 0.2019, 0.7055, 0.3472], ["O", "2i", 0.2131, 0.9403, 0.7522], ["O", "2i", 0.2337, 0.6494, 0.9796], ["O", "2i", 0.2717, 0.2749, 0.7273], ["O", "2i", 0.2745, 0.5657, 0.6058], ["O", "2i", 0.3822, 0.3127, 0.0752], ["O", "2i", 0.4169, 0.0647, 0.3279]], "relaxed_in": "optB88-vdW", "starting_structure": "a measured one from the Crystallography Open Database"}, "values": {"bulk_modulus_in_GPa": 76, "shear_modulus_in_GPa": 48, "Young's_modulus_in_GPa": 120}, "notes_on_the_results": {"notes": ["Elastic constants in GPa (atoms relaxed under strains of about 1%, x along a and y in the plane of a and b): C₁₁ = 216, C₁₂ = 15.1, C₁₃ = 50.4, C₂₂ = 168, C₂₃ = 48.4, C₃₃ = 119, C₄₄ = 57.2, C₅₅ = 38.8, C₆₆ = 37.7, C₁₄ = 1.9, C₁₅ = 13.5, C₁₆ = 8.5, C₂₄ = −31.1, C₂₅ = 6.3, C₂₆ = −11.1, C₃₄ = −20.2, C₃₅ = 6.2, C₃₆ = 5.2, C₄₅ = 0.1, C₄₆ = 7.6, C₅₆ = −2.8.", "A polycrystal, by Hill's mean: bulk modulus 76.1 GPa, shear modulus 48.3 GPa, Young's modulus 120 GPa, Poisson's ratio 0.24."]}, "run_times": {"this_calculation": ["The learned potential PET-OMat, finite-difference Hessian to precondition DFT's relaxation, 13 runs (26 atoms): 11 to 18 s each on 4 vCPUs (AMD EPYC), summing to 3.5 min.", "VASP, optB88-vdW relaxation in a fixed cell for the elastic constants, 13 runs (26 atoms, 64 k-points): from 3.9 min (3 steps) to 12 min (4 steps) on 32 vCPUs, summing to 81 min.", "Together these used 44 vCPU-hours."]}}